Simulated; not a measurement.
{"formula": "C4H20MnN2O10S2", "space_group": "P-1", "property": "magnetic ground state among collinear orders", "method": {"name": "r²SCAN+U+rVV10 (U = 1.7 eV on Mn)", "program": "dft", "known_error": "On oxides and halides with a U in our tests, it told rightly whether a magnet has a net moment or is an antiferromagnet in 158 of 184, missed measured ordered moments by 0.3 μB on average, and gave an order to 10 of 11 that really have none. Its competing phases and elements may have used one too. Put on one zero, their energies agreed within 0.13 meV per atom in nine of ten, but about one magnetic run in fifty ended in another state."}, "notes": ["The moments are spins alone, and a site's is that within a sphere whose radius is about 0.4 of its atom's shortest bond.", "In our tests on oxides of divalent Mn or Ni, the gap in r²SCAN with a U was mostly too narrow, by up to 1.8 eV."], "caution": "Some of these results are doubtful; see the notes after them.", "values": {"magnetic_order": "antiferromagnetic", "kind_of_order_is_decided_in_this_method": true, "net_moment_μB_per_formula_unit": 0.0, "site_moments_μB": {"Mn": [4.29, -4.29]}, "list_of_orders": [{"order": "the ground state's order (spins opposed in all of the Mn–Mn pairs at 5.41 Å, none at 6.61 Å and all at 9.80 Å)", "energy_meV_per_magnetic_atom": -1.4}, {"order": "spins opposed in all of the Mn–Mn pairs at 5.41 Å, none at 6.61 Å and none at 9.80 Å", "energy_meV_per_magnetic_atom": -1.4}, {"order": "spins opposed in all of the Mn–Mn pairs at 5.41 Å, all at 6.61 Å and all at 9.80 Å", "energy_meV_per_magnetic_atom": -1.3}, {"order": "spins opposed in all of the Mn–Mn pairs at 5.41 Å, all at 6.61 Å and none at 9.80 Å", "energy_meV_per_magnetic_atom": -1.3}, {"order": "parallel spins", "energy_meV_per_magnetic_atom": 0}]}, "structure": {"cell": {"a": 5.413, "b": 6.613, "c": 9.799, "alpha": 106.69, "beta": 96.28, "gamma": 100.02}, "sites": [["N", "2i", 0.0968, 0.9025, 0.3734], ["H", "2i", 0.0165, 0.3871, 0.5798], ["H", "2i", 0.0588, 0.1279, 0.7097], ["H", "2i", 0.1019, 0.6489, 0.8029], ["H", "2i", 0.1693, 0.4544, 0.1652], ["H", "2i", 0.2149, 0.8146, 0.5558], ["H", "2i", 0.2006, 0.2166, 0.3611], ["H", "2i", 0.2403, 0.8447, 0.3199], ["H", "2i", 0.3465, 0.1773, 0.5213], ["H", "2i", 0.4383, 0.5222, 0.7478], ["H", "2i", 0.467, 0.7713, 0.7767], ["Mn", "1a", 0, 0, 0], ["C", "2i", 0.0407, 0.785, 0.4787], ["C", "2i", 0.17, 0.1403, 0.4445], ["O", "2i", 0.0509, 0.3188, 0.1551], ["O", "2i", 0.2376, 0.1131, 0.857], ["O", "2i", 0.3423, 0.9726, 0.129], ["O", "2i", 0.3565, 0.6299, 0.7213], ["O", "2i", 0.4217, 0.688, 0.2248], ["S", "2i", 0.4767, 0.7813, 0.1004]], "relaxed_in": "r²SCAN+U+rVV10 (U = 1.7 eV on Mn)", "starting_structure": "a measured one from the Crystallography Open Database"}, "ground_state": {"method": "r²SCAN+U+rVV10", "program": "dft", "energy_above_hull_meV_per_atom": 105}, "notes_on_the_results": {"notes": ["By their coarse meshes of k-points, the list's energies can be several meV off.", "Spins are opposed in all of the Mn–Mn pairs at 5.41 Å and in none at 6.61 Å. The spins form alternating (1 0 −1) layers, 4.9 Å apart.", "This is the lowest state found from eight collinear starts. The list's distances and energies, per Mn, are from rougher runs with fewer k-points, on the structure relaxed from parallel spins. With the full k-points, and relaxed only where that promised a gain, this state lies 1.4 meV per Mn below parallel spins. Relaxing this order promised next to no gain, so its structure is the one to which the parallel start relaxed. The list leaves out further states, from −0.2 up."]}}